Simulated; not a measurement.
{"formula": "Sn4As3", "space_group": "R-3m", "property": "the optical frequencies, with the atoms that move in each", "method": {"name": "lattice dynamics at Γ, starting from the crystal as relaxed in B3LYP", "program": "our DFT code", "run_in": "B3LYP", "as_run": ["Our DFT code calculated the vibrations at Γ from displacements in B3LYP, for the relaxed crystal. No second code here has checked a metal's vibrations in a hybrid."], "in_general": "The harmonic frequencies at the zone centre of the primitive cell are calculated in the ground state's own method and magnetic order, for a metal or an insulator. They leave out the longitudinal shift, anharmonicity and the rest of the zone, so they can't show that a crystal is stable. Against 15 or more crystals' measurements, r²SCAN's and HSE06's highest frequency was typically 2 or 3% off, more if soft. Our DFT code gives the force constants, or VASP the forces on displaced atoms, from which our own scripts take them. The scripts impose the crystal's symmetry and the acoustic sum rule, and find the modes.", "caveats": ["An imaginary frequency means that in B3LYP the crystal would distort along that vibration."]}, "notes": ["Our DFT code calculated the vibrations at Γ from displacements in B3LYP, for the relaxed crystal. No second code here has checked a metal's vibrations in a hybrid."], "caution": "Some of these results are doubtful; see the notes after them.", "structure": {"cell": {"a": 4.186, "c": 38.751}, "sites": [["Sn", "6c", 0, 0, 0.1325], ["Sn", "6c", 0, 0, 0.2913], ["As", "3a", 0, 0, 0], ["As", "6c", 0, 0, 0.431]], "relaxed_in": "B3LYP", "starting_structure": "a calculated one from the Materials Project"}, "values": {"lowest_optical_vibration_at_Γ_in_cm⁻¹": -26, "highest_vibration_at_Γ_without_the_longitudinal_shift_in_cm⁻¹": 175}, "notes_on_the_results": {"notes": ["Optical vibrations at Γ in cm⁻¹, each with the element that has the largest share of its kinetic energy: 26i (×2, 78% Sn), 27 (×2, 63% Sn), 31 (68% Sn), 62 (×2, 100% Sn), 63 (59% Sn), 99 (×2, 83% As), 116 (75% As), 122 (96% Sn), 156 (×2, 63% As), 159 (×2, 63% As), 173 (55% As), 175 (61% As).", "An imaginary frequency means that in B3LYP the crystal would distort along that vibration. Moving the atoms along the vibration at 26i cm⁻¹ would lower the space group to Cm or C2, or further, depending on how its components are combined.", "By site, the lowest vibration's kinetic energy is 60% Sn2, 22% As2 and 18% Sn1.", "With an imaginary vibration, no element's frequency in step with its copies is given, nor the root mean square of all."]}, "run_times": {"this_calculation": ["Our DFT code, B3LYP finite-difference Γ-point phonons with their ground state (7 atoms, 432 k-points): 50 min on 32 vCPUs (Intel Xeon).", "Our DFT code, r²SCAN single point with band energies (7 atoms, 256 k-points, bands at 111 k-points): 32 s on 4 vCPUs (Intel Xeon).", "Together these used 27 vCPU-hours."]}}